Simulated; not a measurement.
{"formula": "CaAgSbTe3", "space_group": "P2_1/m", "property": "Bader charges", "method": {"name": "r²SCAN+rVV10, with Bader's analysis of the density", "program": "our DFT code", "known_error": "In our tests on over 100 crystals, our DFT code's and VASP's mean charges of an element differed by 0.01 e in the median, and by about 0.3 e at most, in perchlorates, where our DFT code's match a calculation with all the electrons."}, "notes": ["Sites are numbered by element in the order of the structure's list, and are given only where an element's atoms differ by 0.05 e or more.", "A Bader charge is not an oxidation state: in a salt it's usually smaller, and in an alloy it also counts how the atoms share the space.", "Our own script averages the atoms' charges, and gives any maximum of the density on a bond between two like atoms of a non-metal or metalloid to those atoms.", "The values leave out spin–orbit coupling.", "The remaining notes are on the crystal's structure and ground state.", "r²SCAN+rVV10 puts Cu's and Ag's filled d levels too high, so such a compound's gap is typically 0.6 to 1.1 eV too narrow, and can close.", "With spin–orbit coupling a gap in r²SCAN+rVV10 is usually too narrow, so it needn't be nearer the real one than the gap without."], "structure": {"cell": {"a": 8.771, "b": 4.334, "c": 9.632, "beta": 102}, "sites": [["Ag", "2e", 0.0758, 0.25, 0.0797], ["Ca", "2e", 0.1802, 0.25, 0.7575], ["Sb", "2e", 0.6698, 0.25, 0.6532], ["Te", "2e", 0.0972, 0.25, 0.3831], ["Te", "2e", 0.5792, 0.25, 0.3379], ["Te", "2e", 0.7372, 0.25, 0.9901]], "relaxed_in": "r²SCAN+rVV10", "starting_structure": "a calculated one from the Alexandria database"}, "values": {"mean_charges_e": {"Ag": 0.03, "Ca": 1.48, "Sb": 0.71, "Te": -0.74}, "charges_of_unlike_sites_e": {"Te1": -0.78, "Te2": -0.72, "Te3": -0.71}, "mean_basin_volumes_Å3": {"Ag": 20.9, "Ca": 15.4, "Sb": 24.4, "Te": 39.5}}, "ground_state": {"method": "r²SCAN+rVV10", "program": "our DFT code", "energy_above_hull_meV_per_atom": 73, "magnetic_order": "none"}, "run_times": {"this_property": ["Our DFT code, r²SCAN+rVV10 single point with Bader charges (12 atoms, 120 k-points): 15 s on 16 vCPUs (AMD EPYC)."]}}